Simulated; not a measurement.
{"formula": "Si2ON2", "space_group": "Cmc2_1", "property": "point defect", "of": {"defect": "Hf on Si's site"}, "method": {"name": "r²SCAN supercell at one k-point, searched from several starting structures in PBEsol, corrected for its size, and set against HSE06's band edges, with the energies of the states that are stable or nearly so from a larger supercell of 160 atoms", "program": "VASP 6.6.1, with our DFT code for the band edges and the permittivity, and pydefect 0.10.1 for the correction", "known_error": "Twenty-nine levels of Ti to Cu, nearly all in tetrahedral semiconductors, were 0.2 eV from measured ones on average, but both in gaps of over 3.5 eV were 0.8 too high, and localised holes were up to 0.8 eV too deep; formation energies were 0.5 eV off for Schottky and Frenkel pairs, nearly all in halides, and a like calculation of neutral oxygen vacancies was 0.8 eV off; those tests had no larger supercell and no 4d or 5d guest."}, "notes": ["Charges from +2 to −4 were calculated, in a supercell of 80 atoms whose images lie 10.5 Å apart. There, at one mean-value k-point, away from Γ, VASP relaxed 48 defect structures with PBEsol, and then, with r²SCAN, the best at each charge that the defect held. A relaxation stops, often at its first step in the second functional, once it is predicted to gain under 4 meV more in the first or 8 meV in the second, and that gain is counted. One that runs out of steps may have up to 50 meV left. The size correction (after Kumagai and Oba) uses a static permittivity of 5.3 to 6.4 by axis.", "Spin–orbit coupling is left out, though it is strong in the 5d shell of Hf, so any level or spin that involves that shell is less sure.", "The remaining notes are on the crystal's structure and ground state.", "The gap in r²SCAN is typically 20 to 30% too narrow, by our tests."], "caution": "Some of these results are doubtful; see the notes after them.", "structure": {"cell": {"a": 8.885, "b": 5.501, "c": 4.856}, "sites": [["Si", "8b", 0.1768, 0.1506, 0], ["O", "4a", 0, 0.2108, 0.0513], ["N", "8b", 0.2183, 0.1241, 0.6552]], "relaxed_in": "r²SCAN", "starting_structure": "a measured one from the Crystallography Open Database"}, "values": {"host_band_gap_eV": 6.61, "stable_charges": [1, 0, -2], "transition_levels": [{"charges": "+1/0", "above_valence_band_eV": 0.49, "below_conduction_band_eV": 6.11, "kind": "hole localised at the defect"}, {"charges": "0/-2", "above_valence_band_eV": 5.48, "below_conduction_band_eV": 1.13}], "formation_energy_with_fermi_level_at_valence_band_top_eV": {"+1": 1.71, "0": 2.2, "-1": 8.02, "-2": 13.16, "-3": 20.23}, "formation_energy_with_fermi_level_in_mid_gap_eV": 2.2, "growth_for_these_energies": {"favours_the_defect": "most", "chemical_potentials_from_elements_at_0_K_eV": {"Hf": -2.08, "Si": 0.0}, "in_equilibrium_with": ["solid Si₃N₄ from the Materials Project", "solid HfO₂ from the Materials Project"]}, "unpaired_electrons": {"+1": 1, "0": 0, "-2": 0}, "capture_of_a_carrier": {"charge_before": -2, "captures": "hole", "zero_phonon_line_eV": 5.14, "relaxation_energy_eV": 2.85, "mean_phonon_energy_meV": null, "huang_rhys_factor": null, "classical_barrier_to_nonradiative_capture_eV": null, "emission_peak_if_radiative_eV": 2.3, "emission_width_at_300_K_eV": 0.99}}, "ground_state": {"method": "r²SCAN", "program": "our DFT code", "energy_above_hull_meV_per_atom": 0, "magnetic_order": "none"}, "notes_on_the_results": {"notes": ["Aligned by the mean electrostatic potential, HSE06's valence-band top lies 0.71 eV below r²SCAN's, and its conduction-band bottom 0.27 eV above r²SCAN's, whose gap is 5.63 eV with the supercell's settings. Unless it is said below, a deep level stays put while those edges move, so its depth changes by that edge's shift.", "With r²SCAN, VASP also relaxed the states that are stable or nearly so in a larger supercell, of 160 atoms whose images lie 13.2 Å apart, and corrected them likewise. That changed their energies by −0.04 eV at +1 with the hole trapped, −0.08 eV at 0, −0.07 eV at −1 and −0.06 eV at −2. The results include those changes, while the structures, the relaxation that follows a capture and any other state's energy are the first cell's. Counting from the valence-band top, the first cell alone gave (+1/0) at 0.52 eV; (0/−2) at 5.47 eV.", "At the level (+1/0) the hole is localised on a single N (one with 3 Si neighbours). Its energy is taken from the orbital that it empties, in the distorted cell with that orbital filled, since r²SCAN would spread it out, and moves with the valence-band top from r²SCAN to HSE06. The level (0/−2) takes more than one electron at once (negative U), and there the charge −1 lies 0.34 eV higher.", "At a charge of 0, it has 1 O at 1.92 Å and 3 N at 1.99 Å, where Si had 1 O at 1.62 Å and 3 N at 1.72 Å. At a charge of −2, it has 1 O at 1.94 Å and 3 N at 2.04 to 2.15 Å, where Si had 1 O at 1.62 Å and 3 N at 1.72 Å, and lies 0.5 Å off the site, and one N atom has moved 1.9 Å off its site. At a charge of +1 the defect has the localised hole. 65% of its orbital is on one N, with 13% on one O nearby. The N's 3 bonds to Si, of 1.72 Å, lengthen by 0.07 Å. Farther out, two O at 2.56 to 2.71 Å move most, by 0.11 to 0.14 Å.", "At a charge of −2 the defect can capture a hole from the valence-band top, which frees 5.14 eV. The atoms then rearrange, by 11.9 amu^½ Å in mass-weighted distance, and give 2.85 eV to phonons, so the emission peaks at 2.30 eV. Of that relaxation, 0.21 eV is the correction for the cell's size, mostly for the ions' polarisation beyond it. The motion and its forces are only those within the cell. An atom moves by 1.5 Å or more, so that distance is too long if a like site lies nearer. By the forces that set off that motion, the phonons' mean energy is 41 meV, and so the Huang–Rhys factor is 70. That makes the band 0.80 eV wide at half its height in the cold, and 0.99 eV at 300 K. The two states' parabolas cross 0.46 eV up, which is the classical barrier to capture without light. Any error in HSE06's gap passes into these energies. This capture is at the level (−1/−2), 5.14 eV above the valence-band top and 1.46 eV below the conduction-band bottom. That isn't among the levels above, since the state at a charge of −1 misses being stable by 0.34 eV where it comes nearest. In that state, with one unpaired electron and 62% of the atoms' spin on one Hf and one O, it has 1 O at 1.95 Å and 3 N at 2.02 to 2.10 Å, where Si had 1 O at 1.62 Å and 3 N at 1.72 Å, and lies 0.4 Å off the site, and one O atom has moved 1.2 Å away from the defect's site. One pair of parabolas doesn't describe so long a move, so the phonons' energy, the Huang–Rhys factor and the barrier can't be trusted. This isn't the light of a transition within Hf's own d or f shells, which wasn't calculated. The hole is taken from its band's edge, though by this method it first traps itself in this crystal, by 0.26 eV, which would lower the zero-phonon line by as much. In our tests in GaN, this method's emission peaks were 0.15 to 0.9 eV too low.", "At a charge of +2 at least one starting structure didn't settle, or rearranged the whole cell, and is left out. Where Hf has a partly filled d or f shell, its levels are less sure, since r²SCAN misplaces such a shell.", "By this method a hole also traps itself in the perfect crystal, by 0.26 eV, so no more than the rest of its depth binds it to the defect.", "With the Fermi level at the valence-band top, the formation energy is 4.28 eV at a charge of +2 and 27.50 eV at −4. By these runs those charges are never stable, and in a larger cell the defect may not keep them.", "N₂ and O₂ are taken as no richer than at 1000 K and 1 bar, and all else is at 0 K. With the Fermi level less than 0.03 eV below the conduction-band bottom its energy is below zero, so it would form until it had pushed the Fermi level back. The supercell's shape and volume were held, and the strain around this Hf reaches its images, so the formation energies may be too high or too low.", "The size correction reaches 2.7 eV in the first supercell, so the energy at a charge of −3 is less sure. Each charge's spin was chosen at a k-point that splits degenerate levels, and in PBEsol unless another came close there, so a higher one may be the true one. An electron that might trap itself beside it wasn't sought. Only the nearest neighbours are listed, so longer bonds may be left out. HSE06 often makes so wide a gap too narrow, by a few tenths of an eV or, in the widest, by over 2 eV, so levels may lie further from one edge or both than is given, and one just inside the true gap may be missed. The edges' error also passes into the formation energies of charged states, and of those with a shallow or localised carrier.", "The functionals r²SCAN and DD-RSH-CAM agree that this defect can turn positive (a donor level) or negative (an acceptor level), but not on its charges: in r²SCAN it is stable at a charge of +1, 0 and −2; in DD-RSH-CAM at +1, 0, −2 and −3. A level counts here however deep it is, and needn't dope the crystal. The defect has no settled list of charges in HSE06. Of the levels that can be compared, (+1/0) differs most: r²SCAN and DD-RSH-CAM put it 7% and 12% of the way up their gaps, and differ by 5% of the gap. Levels that aren't settled in HSE06 are left out of this comparison, and the functionals may differ more on those. These results aren't independent: each hybrid starts from r²SCAN's structures and spins and tries no other charge, and r²SCAN takes HSE06's band edges.", "Across a series of dopants on Si's site in this crystal, r²SCAN, HSE06 and DD-RSH-CAM mostly agree on the trend of the levels that all three give as values. Among 9 dopants, 36 pairs of those levels have the same charges and lie at least 5% of the gap apart in some functional, and all three put 34 of these pairs in the same order. That leaves out any level that one of them doesn't settle, on which they may agree less. On whether a dopant can turn positive, negative, both or neither anywhere in the gap, they agree for 6 of the 7 whose stable charges all three give."]}, "run_times": {"this_property": ["Our DFT code, r²SCAN single point (10 atoms, 72 k-points): 4 s on 4 vCPUs (AMD EPYC).", "Our DFT code, HSE06 single point with band energies (10 atoms, 60 k-points, bands at 2 k-points): 28 s on 16 vCPUs (AMD EPYC).", "Our DFT code, r²SCAN single point with band energies (10 atoms, 180 k-points, bands at 4 k-points): 5 s on 4 vCPUs (AMD EPYC).", "Our DFT code, r²SCAN DFPT Γ-point phonons, permittivity and Born charges with their ground state (10 atoms, 72 k-points, further k-points of its own for the field's response): 14 s on 16 vCPUs (AMD EPYC).", "pydefect, finite-size charge corrections, 57 runs: 2 to 3 s each on 4 vCPUs, summing to 2.4 min.", "Its runs, timed or not, include those on the perfect crystal, and any on an element, but not those behind its hull of competing phases."]}}